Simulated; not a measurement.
{"formula": "GdIn3", "space_group": "Pm-3m", "property": "altermagnetism and spin splitting", "method": {"name": "r²SCAN", "program": "dft", "known_error": "Its classing of a given order agreed with a second analysis for all 137 antiferromagnets in our tests, so it is as sure as the calculated order and structure."}, "notes": ["The remaining notes are on the crystal's structure and ground state.", "r²SCAN can choose the wrong magnetic order in a metal."], "structure": {"cell": {"a": 4.632}, "sites": [["Gd", "1a", 0, 0, 0], ["In", "3c", 0, 0.5, 0.5]], "relaxed_in": "r²SCAN", "starting_structure": "a calculated one from the Materials Project"}, "values": {"is_altermagnet": false, "largest_spin_moment_within_a_sphere_μB": 7.22}, "ground_state": {"method": "r²SCAN", "program": "dft", "energy_above_hull_meV_per_atom": 0, "magnetic_order": "antiferromagnetic"}, "notes_on_the_results": {"notes": ["In the calculated order, spins are opposed in 2/3 of the Gd–Gd pairs at 4.63 Å and in 2/3 at 6.55 Å. The real crystal's pattern can be another.", "It isn't an altermagnet, since a translation takes one spin's atoms to the other's, which makes the two spins' bands the same at every k-point. None of the orders that were searched is one."]}}